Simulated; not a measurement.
{"formula": "HfB2O5", "space_group": "P2_1/c", "property": "the elastic constants, and the bulk, shear and Young's moduli", "method": {"name": "small strains, starting from the crystal as relaxed in r²SCAN+D3", "program": "our DFT code", "run_in": "r²SCAN+D3", "as_run": ["Our DFT code strained the relaxed crystal, in r²SCAN+D3."], "in_general": "The cell is strained slightly along each independent direction, its atoms are relaxed, and the elastic constants are read from the stresses, in the ground state's own method and magnetic order. The moduli are Hill's means for a dense polycrystal at 0 K. They say how a perfect crystal gives at first, and nothing of when it yields or breaks. Our DFT code, VASP or ABINIT gives the forces and stresses, and our own scripts fit the constants to them. Outside our DFT code they also relax the atoms, and they correct VASP's stress for its cutoff."}, "notes": ["Our DFT code strained the relaxed crystal, in r²SCAN+D3."], "structure": {"cell": {"a": 4.373, "b": 6.894, "c": 8.95, "beta": 90.77}, "sites": [["Hf", "4e", 0.0015, 0.1127, 0.1708], ["B", "4e", 0.4637, 0.0867, 0.6661], ["B", "4e", 0.4732, 0.7291, 0.5766], ["O", "4e", 0.2134, 0.59, 0.8211], ["O", "4e", 0.2322, 0.5966, 0.532], ["O", "4e", 0.3041, 0.1554, 0.8079], ["O", "4e", 0.3287, 0.605, 0.1503], ["O", "4e", 0.3459, 0.2212, 0.5542]], "relaxed_in": "r²SCAN+D3", "starting_structure": "a calculated one from the Materials Project"}, "values": {"bulk_modulus_in_GPa": 243, "shear_modulus_in_GPa": 150, "Young's_modulus_in_GPa": 373}, "notes_on_the_results": {"notes": ["Elastic constants in GPa (atoms relaxed under strains of about 1%, x along a and y in the plane of a and b): C₁₁ = 425, C₁₂ = 148, C₁₃ = 112, C₂₂ = 476, C₂₃ = 161, C₃₃ = 468, C₄₄ = 161, C₅₅ = 142, C₆₆ = 137, C₁₅ = −28.3, C₂₅ = −1.0, C₃₅ = −27.8, C₄₆ = −9.9.", "A polycrystal, by Hill's mean: bulk modulus 243 GPa, shear modulus 150 GPa, Young's modulus 373 GPa, Poisson's ratio 0.24."]}, "run_times": {"this_calculation": ["Our DFT code, r²SCAN+D3 relaxation in a fixed cell for the elastic constants, 9 runs (32 atoms, 72 k-points): from 7 s (1 step) to 59 s (5 steps) on 16 vCPUs, summing to 4.2 min."]}}